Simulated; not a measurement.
{"formula": "C9H17NO2", "space_group": "P-1", "property": "Bader charges", "method": {"name": "r²SCAN+rVV10, with Bader's analysis of the density", "program": "our DFT code", "known_error": "In our tests on over 100 crystals, our DFT code's and VASP's mean charges of an element differed by 0.01 e in the median, and by about 0.3 e at most, in perchlorates, where our DFT code's match a calculation with all the electrons."}, "notes": ["Sites are numbered by element in the order of the structure's list, and are given only where an element's atoms differ by 0.05 e or more.", "A Bader charge is not an oxidation state: in a salt it's usually smaller, and in an alloy it also counts how the atoms share the space.", "Our own script averages the atoms' charges, and gives any maximum of the density on a bond between two like atoms of a non-metal or metalloid to those atoms.", "The remaining notes are on the crystal's structure and ground state.", "In a crystal of molecules, the gap in r²SCAN+rVV10 was typically 35 to 45% narrower than by G₀W₀ in our tests."], "values": {"mean_charges_e": {"C": 0.24, "H": 0.09, "O": -1.28, "N": -1.17}, "charges_of_unlike_sites_e": {"C1": 0.02, "C2": 0.01, "C3": 0.03, "C4": 0.32, "C5": 1.7, "C6": 0.02, "C7": 0.03, "C8": 0.0, "C9": 0.02, "H1": 0.0, "H2": 0.5, "H3": 0.01, "H4": -0.01, "H5": -0.01, "H6": 0.51, "H7": 0.02, "H8": 0.02, "H9": 0.03, "H10": -0.01, "H11": -0.02, "H12": -0.01, "H13": 0.51, "H14": -0.01, "H15": -0.01, "H16": 0.0, "H17": 0.05}, "mean_basin_volumes_Å3": {"C": 7.4, "H": 5.5, "O": 17.1, "N": 12.6}}, "structure": {"cell": {"a": 5.233, "b": 6.257, "c": 13.526, "alpha": 93.66, "beta": 99.61, "gamma": 106.22}, "sites": [["C", "2i", 0.0471, 0.2635, 0.4231], ["C", "2i", 0.1316, 0.2861, 0.2378], ["C", "2i", 0.1665, 0.4035, 0.3441], ["C", "2i", 0.1623, 0.7964, 0.8209], ["C", "2i", 0.1847, 0.1784, 0.903], ["C", "2i", 0.2642, 0.8141, 0.5961], ["C", "2i", 0.2712, 0.1431, 0.7268], ["C", "2i", 0.2988, 0.0511, 0.8286], ["C", "2i", 0.399, 0.0558, 0.6457], ["H", "2i", 0.0802, 0.5441, 0.3374], ["H", "2i", 0.0417, 0.7771, 0.9618], ["H", "2i", 0.0569, 0.1221, 0.6977], ["H", "2i", 0.1266, 0.1195, 0.4301], ["H", "2i", 0.1232, 0.3672, 0.4962], ["H", "2i", 0.1051, 0.5467, 0.9148], ["H", "2i", 0.2192, 0.1465, 0.2396], ["H", "2i", 0.2489, 0.4072, 0.1952], ["H", "2i", 0.2858, 0.7108, 0.7859], ["H", "2i", 0.3323, 0.7992, 0.5244], ["H", "2i", 0.3387, 0.6969, 0.6409], ["H", "2i", 0.3836, 0.479, 0.3729], ["H", "2i", 0.3696, 0.7752, 0.9649], ["H", "2i", 0.364, 0.3247, 0.7421], ["H", "2i", 0.3936, 0.1651, 0.586], ["H", "2i", 0.3857, 0.9195, 0.3242], ["H", "2i", 0.5145, 0.0813, 0.8604], ["O", "2i", 0.0049, 0.2663, 0.8684], ["O", "2i", 0.2783, 0.1868, 0.9963], ["N", "2i", 0.1714, 0.7217, 0.9238]], "relaxed_in": "r²SCAN+rVV10", "starting_structure": "a measured one from the Crystallography Open Database"}, "ground_state": {"method": "r²SCAN+rVV10", "program": "our DFT code", "energy_above_hull_meV_per_atom": 78, "magnetic_order": "none"}, "notes_on_the_results": {"notes": ["The remaining notes are on the crystal's structure and ground state.", "Its volume ends 6% smaller than in the measured structure from which it began. The calculation leaves out thermal and zero-point expansion."]}, "run_times": {"this_property": ["Our DFT code, r²SCAN+rVV10 single point with Bader charges (58 atoms, 112 k-points): 41 s on 16 vCPUs (Intel Xeon)."]}}